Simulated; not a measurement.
{"formula": "B6P", "space_group": "R-3m", "property": "the gap in a hybrid whose share of exact exchange follows the crystal's screening", "method": {"name": "a dielectric-dependent hybrid, starting from the crystal as relaxed in r²SCAN", "program": "dft", "run_in": "DD-r²SCANH", "in_general": "DD-r²SCANH is r²SCAN with a share 1/ε∞ of exact exchange at every range. Elements beyond Ni bring spin–orbit coupling, except beside some lanthanides. Zero-point motion, narrowing wide gaps by up to 1 eV, is omitted. Allowing for both, over 39 solids (Riemelmoser et al., 2026, Nat. Commun. 17, 8323) its mean error was 0.1 eV for gaps under 4.5 eV and 0.4 above. HSE06 rivals it only below 2 eV. The DFT code gives the permittivity and the levels, and our own scripts find the band edges among them.", "caveats": ["This hybrid has no fitted number, but its authors chose r²SCAN as its base by agreement with measured band gaps, and this crystal may have been among those compared."]}, "notes": ["The DFT code calculated the crystal as relaxed in r²SCAN, with no atom moved, in the dielectric-dependent hybrid DD-r²SCANH, which here is r²SCAN with 13.7% exact exchange at every range."], "structure": {"cell": {"a": 5.98, "c": 11.829}, "sites": [["B", "18h", 0.1046, 0.8954, 0.3826], ["B", "18h", 0.1555, 0.8445, 0.5284], ["P", "6c", 0, 0, 0.0949]], "relaxed_in": "r²SCAN", "starting_structure": "a calculated one from the Materials Project"}, "values": {"band_gap_by_DD-r²SCANH_in_eV": 3.38, "excess_of_the_least_direct_gap_over_the_band_gap_by_DD-r²SCANH_in_eV": 0.21, "electronic_permittivity_by_r²SCAN": 7.29}, "notes_on_the_results": {"notes": ["That share is the inverse of the electronic permittivity, which by perturbation theory in r²SCAN is 7.29, the mean of the principal values 7.27, 7.30 and 7.30.", "Band gap in DD-r²SCANH, without spin–orbit coupling: 3.38 eV, indirect, from the zone-boundary point k = (0, 0, 1.5) to the zone-boundary point k = (0.5, 0, 0.5). The least direct gap is 3.59 eV, at the zone-boundary point k = (0.5, 0, 0.5). Here k is in the reciprocal axes of the conventional cell."]}, "run_times": {"this_calculation": ["r²SCAN DFPT permittivity and Born charges with their ground state (14 atoms, 5×5×5 k-mesh, further k-points of its own for the field's response): 12 s on 16 vCPUs (Intel Xeon).", "r²SCAN-based global hybrid single point with band energies (14 atoms, 80 k-points, bands at 4 k-points): 39 s on 16 vCPUs (Intel Xeon).", "Together these used 14 vCPU-minutes."]}}